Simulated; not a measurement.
{"formula": "Ru3Al2B2", "space_group": "Cmmm", "property": "Mössbauer parameters", "of": {"nucleus": "99Ru"}, "method": {"name": "r²SCAN", "program": "dft", "known_error": "In our tests its isomer shifts missed 11 measured ones by 0.06 mm/s on average, of a range of 1.9."}, "notes": ["The parameters are for atoms at rest. Velocities are for the γ ray of 89.4 keV. The coupling is eQVzz, for the excited level's tabulated quadrupole moment Q of +231 mb (Stone, IAEA, INDC(NDS)-0833, 2021). A site's number counts its element's sites in the structure's order.", "The isomer shift is against Ru metal, from the density at the nucleus by a straight line that is fitted to the measured shifts of 11 sites. Four of those are complex ions, which we calculated in salts of our own choice. We haven't compared this nucleus's calculated couplings with measured ones.", "Where the asymmetry is near 1, the signs and Vzz's axis say little."], "structure": {"cell": {"a": 3.022, "b": 17.645, "c": 2.921}, "sites": [["Ru", "2a", 0, 0, 0], ["Ru", "4i", 0, 0.1749, 0], ["Al", "4j", 0, 0.4211, 0.5], ["B", "4j", 0, 0.2779, 0.5]], "relaxed_in": "r²SCAN", "starting_structure": "a calculated one from the Materials Project"}, "values": {"sites": {"Ru1": {"isomer_shift_mm_per_s": -0.4, "quadrupole_coupling_mm_per_s": 0.73, "Vzz_1e21_V_per_m2": 9.46, "asymmetry": 0.82, "Vzz_axis": "along b"}, "Ru2": {"isomer_shift_mm_per_s": -0.52, "quadrupole_coupling_mm_per_s": 0.65, "Vzz_1e21_V_per_m2": 8.39, "asymmetry": 0.07, "Vzz_axis": "along c"}}, "mean_isomer_shift_mm_per_s": -0.48}, "ground_state": {"method": "r²SCAN", "program": "dft", "energy_above_hull_meV_per_atom": 81, "magnetic_order": "none"}, "notes_on_the_results": {"notes": ["By Löwdin's projections, Ru1's d orbitals hold 7.72 electrons, and dxy + dx²−y² − (dxz + dyz)/2 − dz² is +0.06, with z along the axis of Vzz; Ru2's d orbitals hold 7.32 electrons, and dxy + dx²−y² − (dxz + dyz)/2 − dz² is +0.27, with z along the axis of Vzz. These counts move charge from anions to cations, so they compare only between sites with like neighbours, and to about 0.03 electron. A positive imbalance makes Vzz more positive, but uneven p orbitals, which aren't counted, often outweigh it."]}, "run_times": {"this_property": ["r²SCAN single point with electric field gradients, 2 runs (7 atoms): 9 s (2,592 k-points) and 14 s (5,040 k-points) on 16 vCPUs (AMD EPYC).", "r²SCAN single point (7 atoms, 1,152 k-points): 15 s on 4 vCPUs (AMD EPYC).", "Together these used 7.1 vCPU-minutes."]}}